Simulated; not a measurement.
{"step": "RuCl2(CO)2* → RuCl2(CO)* + CO*", "face": "RuAl(110)", "about": "Part of a network of reactions for the thermal atomic layer deposition of RuAl on itself. The slab was cut from the crystal at rev-vdW-DF2's lattice (a = 2.993 Å), and is 6.3 Å thick, with its lowest 50% of atoms held and Al and Ru outermost. In rev-vdW-DF2 its surface energy is 42% above that of the lowest face that was tried, (100), at chemical potentials midway between those of the film's equilibria with its two neighbouring solids. In rev-vdW-DF2's tests of this slab with Cl, CO and an adatom, a finer k-mesh than the energies' moved an energy of adsorption by up to 0.007 eV (0.4%), a wider cell (where the site was the same) by 0.01 eV (0.6%), and more held layers by 0.05 eV (2.7%), where the percentages are of those energies' mean size. The clean slab has no moment in rev-vdW-DF2, but r²SCAN+rVV10 has a magnetic state that is 1 meV an atom lower, which isn't used.", "method": "Plane-wave PAW DFT in our DFT code. rev-vdW-DF2 made the structures and vibrations, from starts that learned potentials proposed, and r²SCAN+rVV10, optB88-vdW and RPBE are single points on those structures. optB88-vdW is close kin to rev-vdW-DF2, so their agreement shows little, and RPBE has no dispersion, so it binds large fragments too weakly. A star marks what is adsorbed. Each fragment is alone in its cell on a clean face, where a film that grows is crowded and rough. Energies are electronic, with no zero-point energy unless they say so. The slab is Al32Ru32, with its lowest 32 atoms held, in a cell of 1.01 nm² by 22.5 Å, with a dipole correction. Its k-mesh is 2×2 shifted for structures and 3×3 for energies, which are extrapolated from a Gaussian smearing of 0.2 eV. Each energy had a search for lower electronic states. rev-vdW-DF2's also tested for a magnet, and the other methods have spin only where it found one. Wavenumbers are with the slab held still, so by the reduced mass the stretch of a bond to one of its atoms is too low, by up to about half where that atom is much the lighter. Reactants and products are each at their lowest found, and apart, from runs that aren't among those timed here. Atoms count as bonded within 1.22 times the sum of their covalent radii plus 0.1 Å, and hollows of different stacking aren't told apart.", "search": "The learned potential PET-MAD began 18 scans and 40 guesses with the bonds half made, and refined the lowest, which it also tried at 24 other places. Another learned potential climbed from 32 copies of the lowest tops. DFT tried 3 of the lowest paths, and a lower one may exist. Moves between sites and conformers are taken to be faster than the step. One calculator jumped between all these structures, which is the likely cause of any warning on its trajectory's energy.", "known_errors": ["Against 15 barriers of small molecules on Ru, Rh, Ir and NiAl, derived from measurements (three are those of functionals that match molecular beams, one of them RPBE), the mean absolute error was 0.41 eV (46% of the mean size) in rev-vdW-DF2, 0.50 (55%) in r²SCAN+rVV10, 0.35 (39%) in optB88-vdW and 0.16 (18%) in RPBE. On average rev-vdW-DF2 put the 7 from the gas 0.56 eV (77%) too low, the 5 splittings on the surface 0.29 eV (31%) too low and the 3 recombinations 0.28 eV (22%) too high. In rev-vdW-DF2, 29 differences between them of over 0.2 eV (0.87 on average) were 58% off, and 86% had the right sign. So rev-vdW-DF2 missed our pass mark (0.2 eV and 25%, with differences under 50% off and 85% right in sign). RPBE met it. Trends between faces are barely tested. No measured case had a halogen, a precursor or a large ligand, or was on Mo or a silicide.", "In all 26 whole reactions that were checked against tabulated enthalpies (of metal halides, carbonyls and RuO₄), all four methods put the way from the gaseous precursor to the film too far uphill, by a mean 1.6 to 1.9 eV a molecule (47% to 57% of the mean size). Their spread doesn't show this error, and how it's shared among the steps is unknown.", "A random 162 steps were searched again on PET-MAD alone, about three times as hard and from another seed. In rev-vdW-DF2 its top was over 0.1 eV lower (about 14% of a typical barrier) in 24, and that much higher in 11. Only 10 of the lower ones were converged saddles that lead to the products, and those were at most 0.5 eV lower.", "As a test of the program alone, VASP made r²SCAN+rVV10 single points on the same structures for 1099 steps of smaller fragments without spin. Its barriers differed from our DFT code's by a mean 0.004 eV (0.6% of their mean size), and by at most 0.03."], "outcome": "The top is a saddle that was converged on DFT's forces, with a negative curvature along its mode. DFT relaxations from its two sides gave the structures before and after it. Those could stop at 0.05 eV/Å, so either may be a shelf and no true minimum.", "top_above_the_reactants_eV": {"rev-vdW-DF2": 0.32, "r²SCAN+rVV10": 0.42, "optB88-vdW": 0.26, "RPBE": 0.24, "range": "0.18 eV, 58% of their mean size (0.16 eV without RPBE)"}, "reaction_energy_eV": {"rev-vdW-DF2": 0.0, "r²SCAN+rVV10": 0.15, "optB88-vdW": -0.1, "RPBE": -0.29, "range": "0.44 eV, 326% of their mean size (0.25 eV without RPBE)", "signs": "differ"}, "rates": {"about": "By transition-state theory, at kT/h over the highest in free energy of the top and the two sides, with no tunnelling, diffusion or count of equivalent paths. Where two fragments meet, a constant is per site, and is to be multiplied by both coverages. The adsorbate's atoms vibrate harmonically on a rigid slab, with imaginary modes and those under 50 cm⁻¹ raised to that, which understates the entropy of what is loosely bound.", "°C": [200, 300, 400], "forward": {"rev-vdW-DF2_zero_point_change_to_the_top_eV": -0.01, "rev-vdW-DF2_prefactor_over_the_top_at_300_°C_per_s": "8.6e+12", "log10_rate_constant_per_s": {"rev-vdW-DF2": [9.7, 10.3, 10.7], "r²SCAN+rVV10": [8.6, 9.3, 9.9], "optB88-vdW": [10.3, 10.8, 11.1], "RPBE": [10.5, 10.9, 11.3], "range": [1.9, 1.6, 1.4], "range_without_RPBE": [1.7, 1.5, 1.2]}}, "backward": {"rev-vdW-DF2_zero_point_change_to_the_top_eV": -0.03, "rev-vdW-DF2_prefactor_over_the_top_at_300_°C_per_s": "6.6e+11", "log10_rate_constant_per_s": {"rev-vdW-DF2": [8.7, 9.3, 9.7], "r²SCAN+rVV10": [9.2, 9.6, 10.0], "optB88-vdW": [8.2, 8.9, 9.3], "RPBE": [6.4, 7.4, 8.0], "range": [2.8, 2.2, 2.0], "range_without_RPBE": [1.0, 0.7, 0.7]}}}, "in_rev-vdW-DF2": {"apart": {"RuCl2(CO)2*": "Ru to 2 Al and 2 Ru; C to 1 Al and 2 Ru (×2); O to 1 Ru (×2); Cl to 2 Ru (×2)", "RuCl2(CO)*": "Ru to 2 Al and 2 Ru; C to 1 Al and 2 Ru; O to 1 Ru; Cl to 2 Ru; Cl to 1 Ru", "CO*": "C to 1 Ru"}, "along_the_path": {"before": {"eV_against_the_top_on_the_structures_mesh": -0.13, "parting_Ru1–O5_Å": 2.17, "bonded": "Ru to 2 Al and 2 Ru; C to 1 Al and 2 Ru (×2); O to 1 Ru; Cl to 2 Ru; Cl to 1 Ru"}, "top": {"eV_against_the_top_on_the_structures_mesh": 0.0, "parting_Ru1–O5_Å": 2.73, "bonded": "Ru to 2 Al and 2 Ru; C to 1 Al and 2 Ru (×2); O to 1 Ru; Cl to 2 Ru; Cl to 1 Ru"}, "after": {"eV_against_the_top_on_the_structures_mesh": -0.07, "parting_Ru1–O5_Å": 3.55, "bonded": "Ru to 2 Al and 2 Ru; C to 1 Al and 2 Ru (×2); O to 1 Ru; Cl to 2 Ru; Cl to 1 Ru"}}, "at_the_top": {"bonds_to_the_slab_Å": {"Ru1–Al(s)": [2.43, 2.64], "Ru1–Ru(s)": [2.77, 2.82], "C2–Ru(s)": [2.04, 2.46], "C2–Al(s)": [2.36], "O3–Ru(s)": [2.26], "C4–Ru(s)": [2.02, 2.05], "C4–Al(s)": [2.49], "Cl6–Ru(s)": [2.47, 2.51], "Cl7–Ru(s)": [2.47]}, "own_bonds_Å": {"Ru1–C2": 1.96, "C2–O3": 1.24, "C4–O5": 1.21, "Ru1–Cl6": 2.53, "Ru1–Cl7": 2.41}, "bader_charge_e": -2.21, "bader_charges_e": {"Ru1": 0.0, "C2": 0.35, "O3": -1.07, "C4": 0.49, "O5": -1.07, "Cl6": -0.45, "Cl7": -0.45}, "work_function_eV": {"clean": 4.91, "with_it": 5.47}, "d_band_centre_of_the_bonded_atoms_when_clean_eV": -0.83, "largest_move_of_a_slab_atom_Å": 0.24, "wavenumbers_cm-1": "87i 80 85 119 133 149 162 173 186 193 216 227 254 293 340 375 417 420 495 1466 1628", "structure_Å": "Ru1 0.00 0.00 1.87; C2 -0.35 1.92 1.62; O3 -0.09 2.99 2.19; C4 2.68 0.29 1.52; O5 2.56 0.45 2.71; Cl6 0.92 -2.34 2.14; Cl7 -2.24 -0.75 2.36; Al(s) 1.11 1.31 -0.13; Al(s) -0.68 -1.11 -0.17; Ru(s) -1.50 1.41 0.02; Ru(s) 1.98 -1.13 0.21; Ru(s) 0.20 3.76 0.08; Ru(s) 3.67 1.29 0.07; Ru(s) 0.30 -3.50 0.04; Ru(s) -3.22 -1.08 0.12"}}, "run_times": ["a search for a fragment's poses with the learned potential PET-MAD (71 atoms): 607 s on 16 vCPUs (Intel Xeon).", "a search for a step's saddles with the learned potential PET-MAD (71 atoms): 1,148 s on 16 vCPUs (Intel Xeon).", "rev-vdW-DF2 search for a saddle and its ends in our DFT code, with the learned potential PET-MAD choosing the steps, 2 runs (71 atoms): 716 to 1,014 s each on 16 vCPUs (AMD EPYC, Intel Xeon).", "rev-vdW-DF2 relaxation of a slab in our DFT code (64 atoms): 22 s on 16 vCPUs (AMD EPYC).", "rev-vdW-DF2 single point on a slab in our DFT code, with a search for lower electronic states, 3 runs (64 to 71 atoms): 40 to 566 s each on 16 vCPUs (Intel Xeon).", "r²SCAN+rVV10 single point on a slab in our DFT code, with a search for lower electronic states, 2 runs (64 to 71 atoms): 60 to 92 s each on 16 vCPUs (AMD EPYC).", "optB88-vdW single point on a slab in our DFT code, with a search for lower electronic states, 2 runs (64 to 71 atoms): 39 to 61 s each on 16 vCPUs (AMD EPYC, Intel Xeon).", "RPBE single point on a slab in our DFT code, with a search for lower electronic states, 2 runs (64 to 71 atoms): 22 to 41 s each on 16 vCPUs (AMD EPYC, Intel Xeon).", "searches for saddles and their ends with a learned potential, and not DFT (71 atoms): 37 s on one shared H100.", "rev-vdW-DF2 force constants of an adsorbate by finite differences in our DFT code, 2 runs (71 atoms): 262 to 278 s each on 16 vCPUs (AMD EPYC, Intel Xeon)."]}